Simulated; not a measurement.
{"formula": "Hf2Cu4ZnAl", "space_group": "P-3m1", "property": "optical response and colour of a metal", "method": {"name": "r²SCAN", "program": "dft", "known_error": "In our tests on 21 metals, its reflectance near 633 nm missed the measured one by 4 percentage points in the median, but by 19 to 28 in copper, TiN and AuAl₂, and in an earlier test by 38 in VN."}, "notes": ["The spectrum is that of independent particles, without local fields or spin–orbit coupling. The free electrons' damping isn't calculated, but taken as 0.1 eV. The transitions between bands are smeared by 0.1 eV, and their lifetimes, which would smooth peaks and dips, are left out.", "A reflectance is a flat surface's at normal incidence, and the colour is that of its mirror reflection in daylight. They and ε are means over polarisations. The film is free-standing and has that mean ε, and the sunlight is AM1.5G. The sphere is far smaller than the wavelength, and a value for a range is a mean over photon energy. The dip is the lowest clear local minimum from 390 to 750 nm, and its place is only rough.", "r²SCAN puts the filled d bands of Cu too high, so any transitions from them begin too low, in a true metal by some tenths of an eV.", "The lowest plasmon is taken as the first energy at which ε₁ rises through zero with an ε₂ under 2, or under 5 if that zero is sharp. The strongest peak of energy loss can lie far higher. Over 8 eV ε₁ often grazes zero, so the plasmon can be many eV wide, and another zero could have counted. Its energy hasn't been tested against measurement."], "structure": {"cell": {"a": 4.174, "c": 7.88}, "sites": [["Hf", "2d", "1/3", "2/3", 0.2472], ["Cu", "2d", "1/3", "2/3", 0.5899], ["Cu", "2d", "1/3", "2/3", 0.9133], ["Zn", "1a", 0, 0, 0], ["Al", "1b", 0, 0, 0.5]], "relaxed_in": "r²SCAN", "starting_structure": "a calculated one from the Open Quantum Materials Database"}, "values": {"unscreened_plasma_energy_of_free_electrons_eV": 3.61, "least_unscreened_plasma_energy_over_polarisations_eV": 2.5, "polarisation_of_plasmon_and_onset": "across c", "lowest_plasmon_eV": 14.48, "interband_onset_eV": null, "reflectance_percent": {"450 nm": 49, "550 nm": 48, "633 nm": 46, "650 nm": 46}, "permittivity_at_633_nm": {"ε1": 6.9, "ε2": 17}, "dip_in_reflectance": {"wavelength_nm": 670, "reflectance_percent": 45}, "interband_ε2": {"0.5 eV": 43, "0.75 eV": 31, "1 eV": 28, "1.25 eV": 22, "1.5 eV": 20, "2 eV": 17, "3 eV": 13, "5 eV": 9.9}, "colour_CIELAB": {"L*": 75, "a*": -2, "b*": 0, "C*": 2}, "sunlight_absorbed_by_an_opaque_piece_percent": 48, "daylight_through_a_10_nm_film_percent": 25, "width_of_hyperbolic_range_eV": 0.0, "absorption_of_a_small_sphere_in_water_um2_per_um3": {"400 to 700 nm": 14, "700 to 1350 nm": 6.5}, "mean_interband_ε2_from_800_to_2500_nm": 28}, "ground_state": {"method": "r²SCAN", "program": "dft", "energy_above_hull_meV_per_atom": 14, "magnetic_order": "none"}, "notes_on_the_results": {"notes": ["The free electrons' plasma energy is 3.61 eV (4.0 across c and 2.5 along c). The plasmon is given for light polarised across c, where the crystal conducts best. That polarisation's ε₁ first rises through zero at 1.33 eV, but with an ε₂ of 20 that is too damped to count as a plasmon. The lowest zero that is sharp, or has little loss, is the plasmon at 14.48 eV.", "For light polarised across c, the ε₂ of the transitions between bands is already over 1 at 0.3 eV, the lowest energy that is looked at, so no onset is given. A clear window, in which it stays under 1 just above the plasmon, is looked for only where the plasmon lies under 5 eV.", "The absorption of a small sphere of it in water has no strong, clear peak between 0.5 and 5 eV, but rises to 54 μm² per μm³ by 5 eV. The sphere's plasmon needs ε₁ near −3.5 and a small ε₂.", "From 3.40 eV to 4.97 eV, ε₁ is negative for one polarisation and positive for another, and that is the widest of several such stretches. But to count as hyperbolic it has to be larger in size than ε₂ in both, and no such range is 0.05 eV wide. Within that stretch it comes nearest at 3.70 eV, where ε is 3.5 + 11i across c and −5.0 + 16i along c."]}, "run_times": {"this_property": ["r²SCAN single point with independent-particle optics (8 atoms, 576 k-points, 120 bands, k·p interpolation between the k-points): 72 s on 4 vCPUs (AMD EPYC)."]}}